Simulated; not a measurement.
{"formula": "NbW3Mo8", "space_group": "Cmmm", "property": "Bader charges", "method": {"name": "r²SCAN, with Bader's analysis of the density", "program": "our DFT code", "known_error": "In our tests on over 100 crystals, our DFT code's and VASP's mean charges of an element differed by 0.01 e in the median, and by about 0.3 e at most, in perchlorates, where our DFT code's match a calculation with all the electrons."}, "notes": ["Sites are numbered by element in the order of the structure's list, and are given only where an element's atoms differ by 0.05 e or more.", "A Bader charge is not an oxidation state: in a salt it's usually smaller, and in an alloy it also counts how the atoms share the space.", "Our own script averages the atoms' charges, and gives any maximum of the density on a bond between two like atoms of a non-metal or metalloid to those atoms.", "Electrons between the atoms, as in an electride, count as an atom's unless the density has a maximum there.", "The values leave out spin–orbit coupling."], "structure": {"cell": {"a": 4.473, "b": 9.504, "c": 8.964}, "sites": [["Nb", "2a", 0, 0, 0], ["W", "2d", 0, 0, 0.5], ["W", "4j", 0, 0.3332, 0.5], ["Mo", "4i", 0, 0.3315, 0], ["Mo", "4l", 0, 0.5, 0.2508], ["Mo", "8n", 0, 0.1673, 0.2522]], "relaxed_in": "r²SCAN", "starting_structure": "a calculated one from the Alexandria database"}, "values": {"mean_charges_e": {"Nb": 0.68, "W": -0.1, "Mo": -0.05}, "charges_of_unlike_sites_e": {"Mo1": -0.15, "Mo2": 0.0, "Mo3": -0.02}, "mean_basin_volumes_Å3": {"Nb": 14.2, "W": 16.5, "Mo": 15.9}}, "ground_state": {"method": "r²SCAN", "program": "our DFT code", "energy_above_hull_meV_per_atom": 11, "magnetic_order": "none"}, "run_times": {"this_property": ["Our DFT code, r²SCAN single point with Bader charges (12 atoms, 540 k-points): 23 s on 16 vCPUs (AMD EPYC)."]}}